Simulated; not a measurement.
{"formula": "Ca2ZrS4", "space_group": "Pbam", "property": "infrared spectrum", "method": {"name": "r²SCAN, from the harmonic vibrations at Γ and the Born charges", "program": "dft", "known_error": "In our tests of r²SCAN on 200 measured infrared and Raman lines of 41 crystals, half of the frequencies were within 1.6% and nine in ten within 7%, soft ones worst, but no intensity was compared with a measurement."}, "notes": ["By symmetry, the optical modes are 6Ag + 6B1g + 3B2g + 3B3g, seen in Raman spectra alone; 3B1u + 7B2u + 7B3u, seen in infrared spectra alone; and 4Au, seen in neither.", "Only a few kinds of bond are examined in naming a mode's motion, so it may also stretch others.", "The lines are at their harmonic, transverse frequencies. Stability away from Γ wasn't calculated. Intensities are areas, averaged over directions and for a mole of the formula as it's written. A relative one has the largest as 100, and is null where symmetry forbids the line. Brackets give the direction of the field that is absorbed. Only the main shares of the kinetic energy are given.", "The remaining notes are on the crystal's structure and ground state.", "The gap in r²SCAN is typically 20 to 30% too narrow, by our tests."], "caution": "Some of these results are doubtful; see the notes after them.", "values": {"infrared_active_lines": 17, "strongest_line_cm-1": 243, "its_intensity_km_per_mol": 1067, "total_intensity_km_per_mol": 4487, "highest_polar_longitudinal_frequency_cm-1": 368, "lines": [{"frequency_cm-1": 40, "symmetry": "Au", "relative_intensity": null, "raman_active": false, "kinetic_energy": "Zr 94%"}, {"frequency_cm-1": 52, "symmetry": "B1u (∥ c)", "relative_intensity": 48, "raman_active": false, "kinetic_energy": "Zr 66%, Ca 19%, S 15%", "motion": "stretches Zr–S"}, {"frequency_cm-1": 76, "symmetry": "B2u (∥ b)", "relative_intensity": 0, "raman_active": false, "kinetic_energy": "Zr 50%, S 39%"}, {"frequency_cm-1": 85, "symmetry": "Ag", "relative_intensity": null, "raman_active": true, "kinetic_energy": "Ca 55%, S 45%"}, {"frequency_cm-1": 93, "symmetry": "B2g", "relative_intensity": null, "raman_active": true, "kinetic_energy": "Ca 64%, S 36%"}, {"frequency_cm-1": 94, "symmetry": "B3u (∥ a)", "relative_intensity": 3, "raman_active": false, "kinetic_energy": "Ca 61%, S 32%"}, {"frequency_cm-1": 107, "symmetry": "B3u (∥ a)", "relative_intensity": 0, "raman_active": false, "kinetic_energy": "Zr 64%, S 25%"}, {"frequency_cm-1": 120, "symmetry": "B1g", "relative_intensity": null, "raman_active": true, "kinetic_energy": "Ca 60%, S 40%"}, {"frequency_cm-1": 127, "symmetry": "B2u (∥ b)", "relative_intensity": 10, "raman_active": false, "kinetic_energy": "Ca 57%, Zr 25%, S 17%"}, {"frequency_cm-1": 144, "symmetry": "Ag", "relative_intensity": null, "raman_active": true, "kinetic_energy": "Ca 97%"}, {"frequency_cm-1": 145, "symmetry": "Au", "relative_intensity": null, "raman_active": false, "kinetic_energy": "S 90%", "motion": "stretches Zr–S"}, {"frequency_cm-1": 147, "symmetry": "B3u (∥ a)", "relative_intensity": 8, "raman_active": false, "kinetic_energy": "S 46%, Ca 43%"}, {"frequency_cm-1": 163, "symmetry": "B1u (∥ c)", "relative_intensity": 96, "raman_active": false, "kinetic_energy": "S 78%, Ca 18%", "motion": "stretches Zr–S"}, {"frequency_cm-1": 175, "symmetry": "B3g", "relative_intensity": null, "raman_active": true, "kinetic_energy": "Ca 98%"}, {"frequency_cm-1": 175, "symmetry": "Ag", "relative_intensity": null, "raman_active": true, "kinetic_energy": "S 85%"}, {"frequency_cm-1": 178, "symmetry": "Au", "relative_intensity": null, "raman_active": false, "kinetic_energy": "Ca 95%"}, {"frequency_cm-1": 180, "symmetry": "B2u (∥ b)", "relative_intensity": 48, "raman_active": false, "kinetic_energy": "S 58%, Ca 23%, Zr 19%"}, {"frequency_cm-1": 188, "symmetry": "B1g", "relative_intensity": null, "raman_active": true, "kinetic_energy": "S 72%, Ca 28%"}, {"frequency_cm-1": 218, "symmetry": "B3g", "relative_intensity": null, "raman_active": true, "kinetic_energy": "S 98%", "motion": "stretches Zr–S"}, {"frequency_cm-1": 218, "symmetry": "B3u (∥ a)", "relative_intensity": 4, "raman_active": false, "kinetic_energy": "S 70%, Zr 20%"}, {"frequency_cm-1": 220, "symmetry": "B2g", "relative_intensity": null, "raman_active": true, "kinetic_energy": "S 100%", "motion": "stretches Zr–S"}, {"frequency_cm-1": 226, "symmetry": "Au", "relative_intensity": null, "raman_active": false, "kinetic_energy": "S 100%"}, {"frequency_cm-1": 231, "symmetry": "B3g", "relative_intensity": null, "raman_active": true, "kinetic_energy": "S 100%"}, {"frequency_cm-1": 237, "symmetry": "B1g", "relative_intensity": null, "raman_active": true, "kinetic_energy": "Ca 95%"}, {"frequency_cm-1": 238, "symmetry": "B2u (∥ b)", "relative_intensity": 23, "raman_active": false, "kinetic_energy": "S 49%, Zr 36%", "motion": "stretches Zr–S"}, {"frequency_cm-1": 243, "symmetry": "B3u (∥ a)", "relative_intensity": 100, "raman_active": false, "kinetic_energy": "S 61%, Ca 24%"}, {"frequency_cm-1": 256, "symmetry": "B3u (∥ a)", "relative_intensity": 0, "raman_active": false, "kinetic_energy": "S 58%, Ca 23%, Zr 19%", "motion": "stretches Zr–S"}, {"frequency_cm-1": 257, "symmetry": "B2u (∥ b)", "relative_intensity": 20, "raman_active": false, "kinetic_energy": "S 50%, Ca 41%"}, {"frequency_cm-1": 258, "symmetry": "Ag", "relative_intensity": null, "raman_active": true, "kinetic_energy": "S 70%, Ca 30%"}, {"frequency_cm-1": 271, "symmetry": "Ag", "relative_intensity": null, "raman_active": true, "kinetic_energy": "S 97%", "motion": "stretches Zr–S"}, {"frequency_cm-1": 271, "symmetry": "B1u (∥ c)", "relative_intensity": 32, "raman_active": false, "kinetic_energy": "S 64%, Ca 36%"}, {"frequency_cm-1": 274, "symmetry": "B2g", "relative_intensity": null, "raman_active": true, "kinetic_energy": "S 65%, Ca 35%"}, {"frequency_cm-1": 275, "symmetry": "B2u (∥ b)", "relative_intensity": 11, "raman_active": false, "kinetic_energy": "S 91%"}, {"frequency_cm-1": 280, "symmetry": "B1g", "relative_intensity": null, "raman_active": true, "kinetic_energy": "S 97%"}, {"frequency_cm-1": 306, "symmetry": "B1g", "relative_intensity": null, "raman_active": true, "kinetic_energy": "S 97%", "motion": "stretches Zr–S"}, {"frequency_cm-1": 309, "symmetry": "B2u (∥ b)", "relative_intensity": 17, "raman_active": false, "kinetic_energy": "S 53%, Zr 29%, Ca 18%", "motion": "stretches Zr–S"}, {"frequency_cm-1": 333, "symmetry": "Ag", "relative_intensity": null, "raman_active": true, "kinetic_energy": "S 100%", "motion": "stretches Zr–S"}, {"frequency_cm-1": 339, "symmetry": "B1g", "relative_intensity": null, "raman_active": true, "kinetic_energy": "S 89%", "motion": "stretches Zr–S"}, {"frequency_cm-1": 340, "symmetry": "B3u (∥ a)", "relative_intensity": 0, "raman_active": false, "kinetic_energy": "S 66%, Zr 32%", "motion": "stretches Zr–S"}]}, "structure": {"cell": {"a": 6.999, "b": 11.764, "c": 3.888}, "sites": [["Ca", "4g", 0.0943, 0.3169, 0], ["Zr", "2b", 0, 0, 0.5], ["S", "4g", 0.238, 0.0453, 0], ["S", "4h", 0.1213, 0.7965, 0.5]], "relaxed_in": "r²SCAN", "starting_structure": "a calculated one from the Alexandria database"}, "ground_state": {"method": "r²SCAN", "program": "dft", "energy_above_hull_meV_per_atom": 23, "magnetic_order": "none"}, "notes_on_the_results": {"notes": ["The second strongest line, at 163 cm⁻¹, is 96% as strong as the strongest, so a small error could make them change places.", "The Born charges, as means over directions and each element's atoms, are 2.48 for Ca, 5.31 for Zr and −2.57 for S. A line's dipole needn't follow from the mean Born charges, since their principal values run from 2.12 to 3.17 for Ca, from 3.44 to 7.27 for Zr and from −3.58 to −1.75 for S.", "The remaining notes are on the crystal's structure and ground state.", "Another structure of this formula, one from our own calculations in space group Cmmm, lies 21 meV per atom below the crystal."]}, "run_times": {"this_property": ["r²SCAN DFPT Γ-point phonons, permittivity and Born charges with their ground state (14 atoms, 48 k-points, further k-points of its own for the field's response): 91 s on 16 vCPUs (Intel Xeon).", "r²SCAN DFPT Γ-point phonons with their ground state (14 atoms, 180 k-points): 92 s on 16 vCPUs (Intel Xeon).", "Together these used 49 vCPU-minutes."]}}